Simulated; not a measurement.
{"formula": "NaI", "space_group": "Fm-3m", "property": "the elastic constants, and the bulk, shear and Young's moduli, in a hybrid", "method": {"name": "small strains in a hybrid, starting from the crystal as relaxed in B3LYP", "program": "dft", "run_in": "B3LYP", "as_run": ["The DFT code strained the relaxed crystal in B3LYP. Its stresses are corrected for a coarse k-mesh by runs of r²SCAN."], "in_general": "The crystal is strained slightly along each independent direction, in the hybrid that relaxed it and its own magnetic order. Each cell's atoms are relaxed on a coarse k-mesh, and r²SCAN's change of stress on a fine one corrects for that, except in a magnetic or correlated insulator, or where a strain nearly closes r²SCAN's gap. The moduli are Hill's means at 0 K. The DFT code relaxes the crystal and each strained cell's atoms, and gives the stresses. Our own scripts combine them and fit the constants."}, "notes": ["The DFT code strained the relaxed crystal in B3LYP. Its stresses are corrected for a coarse k-mesh by runs of r²SCAN."], "structure": {"cell": {"a": 6.586}, "sites": [["Na", "4a", 0, 0, 0], ["I", "4b", 0.5, 0.5, 0.5]], "relaxed_in": "B3LYP", "starting_structure": "a measured one from the Crystallography Open Database"}, "values": {"bulk_modulus_in_GPa": 14, "shear_modulus_in_GPa": 8, "Young's_modulus_in_GPa": 21}, "notes_on_the_results": {"notes": ["Elastic constants in GPa (atoms relaxed under strains of about 1%): C₁₁ = 26.0, C₁₂ = 8.7, C₄₄ = 7.8.", "A polycrystal, by Hill's mean: bulk modulus 14.5 GPa, shear modulus 8.1 GPa, Young's modulus 20.6 GPa, Poisson's ratio 0.26.", "Held at the hybrid's lattice and not its own, and with its atoms relaxed, r²SCAN gives a bulk modulus of 12.9 GPa and a shear modulus of 8.4 GPa."]}, "run_times": {"this_calculation": ["r²SCAN relaxation in a fixed cell for the elastic constants, 3 runs (2 atoms, 7×7×7 k-mesh, 1 step): 3 to 7 s each on 4 vCPUs (AMD EPYC), summing to 15 s.", "B3LYP relaxation in a fixed cell for the elastic constants, 2 runs (2 atoms, 4×4×4 k-mesh, 1 step): 5 to 6 s each on 16 vCPUs (AMD EPYC).", "r²SCAN single point for the elastic constants, 4 runs (2 atoms): from 2 s (4×4×4 k-mesh) to 3 s (7×7×7 k-mesh) on 4 vCPUs (AMD EPYC), summing to 9 s.", "Together these used 4.5 vCPU-minutes."]}}